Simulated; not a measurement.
{"film": "amorphous In–Mg–Zn oxide (In:Mg:Zn = 3:1:2)", "defect": "one H in an oxygen vacancy", "series": "Single H atoms in oxygen vacancies in amorphous In–Mg–Zn oxide (In:Mg:Zn = 3:1:2), from site to site", "method": "Plane-wave PAW DFT in our DFT code, at the one k-point (¼, ¼, ¼) and at the film's own fixed lattice. r²SCAN found the structures, with the middle of a smooth cutoff at 330 eV in the searches and then at 540 eV. HSE06, DD-PBE0 and HISS are single points at those structures, at 510 eV. DD-PBE0 has 1/ε∞ = 0.265 of exact exchange, by the film's calculated ε∞, and HISS is a double range-separated hybrid. An even number of electrons was relaxed without spin, and then tested for a lower magnetic state in r²SCAN, but in the hybrids only at saddles with a narrow gap. \"HSE06, relaxed\" is no single point, but has each structure converged again in HSE06. At each charge DFT relaxed starting structures about the site, and for a full shell that stayed there a learned potential proposed more. The lowest form at the site was taken, which needn't be the lowest in the cell. Where hops were searched, it then settled, step by step, into any lower minimum that it reaches with its electrons kept, either over less than 0.2 eV or, if that minimum is no hop away, by a way no higher than its lowest hop. Values are for the settled form unless they say otherwise. Only forms with the H on metal were searched, and a hydroxyl beside trapped electrons may lie lower, as one did by 1.1 eV in r²SCAN in a cell of amorphous SnO₂. Further electrons count as the defect's if a metal within 4.2 Å of the H has a good share of them, so their trap may be a new bond beside it. Some starts at −1 moved metals, an O or the H by 1 to 3 Å to make room for one, and how fast such a form arises is unknown. The learned potential followed up only the first round of those starts, and only where that gave a new or lower form. A formation energy has the Fermi level at the conduction edge, counts O from ½O₂ and H from ½H₂ at rest, and has Kumagai and Oba's correction for a charge's images. A level (q/q′) is the Fermi level at which those charges tie. Levels are counted from the same method's conduction edge in the perfect cell, with its atoms at rest, so a negative one is in the gap and a positive one in the band. That edge is at Γ, from a 2×2×2 mesh. Electrons that spread over more than a quarter of the atoms are the band's, and give no value. Atoms' shares and charges, lengths and harmonic wavenumbers are r²SCAN's. A free energy adds the ideal gas and three modes for each atom that comes or goes, and no other change in the film's vibrations or edges. To see whether the glass itself had relaxed, each full shell's form was undone, with any missing O put back in the best of up to 25 holes. A form one hop away wasn't, and may include such a gain. It's the end of one of the lowest few hops, and others may end lower. A metal counts as bonded to O and to H within 2.65 and 2.45 Å for In, 2.65 and 2.45 Å for Mg and 2.5 and 2.25 Å for Zn. A bond to O is broken or made if it passes that by 0.15 Å on both sides. Coordinates are in Å from the O, the vacant site, the H or the middle of two H.", "film's_making": "The film is modelled by 6 cubic and periodic cells of 162 atoms, with no surface and no hydrogen of their own. They're fully oxidised (In at +3, Mg at +2, Zn at +2), so no cation dopes them, and they have no carriers. A learned potential cooled each from a melt, at 30 K/ps from 1,900 to 700 K, at no pressure. Its cations began mixed at random, and cells so small can't show whether they would separate. 1 more of this film's cells was dropped for beginning to crystallise. r²SCAN relaxed the cells to zero pressure, though a cube keeps a shear stress, mostly of 1 to 2 GPa, and aged them: it put a vacancy (neutral, and +2) or a proton at each O, or a hydride beside each metal atom, relaxed, undid that and relaxed again, and kept forms that were over 0.04 eV lower with no O–O or metal–metal bond. A wider search can still find lower ones. A sputtered or ALD film isn't made so, and its structure may differ.", "known_errors": "A random sample of defects was repeated, across some tens of amorphous oxides of In or Sn with various other cations. At the same structures, 34 r²SCAN levels differed in VASP by 0.03 eV, and 70 formation energies by 0.05 (root mean squares; 2 and 4% of the gap). From each method's conduction edge, 136 levels lay on average 0.53 eV higher in r²SCAN than in the RPA with G₀W₀'s edge, and 0.38 higher in HSE06 (20 and 14% of G₀W₀'s gap). DD-PBE0's and HISS's differed from the RPA's by 2 and 4% of it (root mean squares), though their gaps are 19 and 23% wider. None of those was a one-electron level, or that of a hydroxyl's own search. The following tests are of the same methods in amorphous In–Ga–Zn oxides, and not in this film. At 34 sites r²SCAN's search was repeated with twice the effort and another seed. Of their 60 forms, 49 kept their energy within 0.05 eV. Seven came out lower, by up to 0.4 eV (about 30% of r²SCAN's gap), and four higher, by up to 0.75. Forms in five compositions were relaxed again in cells eight times as large, in r²SCAN at the lower cutoff and with no new search. Some bare vacancies then gave their electrons to the band, and fell by 0.4 to 1.5 eV (30% of r²SCAN's gap or more), so the small cell can hold forms that a film wouldn't. They were all three neutral ones whose filled level lay within 0.3 eV of the conduction edge, three of 13 from there to 0.7, and seven of nine at +1 within 0.6, but none of 13 deeper forms. With electrons kept at the defect, 39 levels moved by 0.05 eV (root mean square; 4% of that gap), and 81 formation energies by 0.06, but 20 others, in which more than five atoms move over 0.5 Å, by 0.18 (15%). Those tests were made before starts that rearrange the film were added at −1. With about twice the starts, that form's energy then stayed within 0.05 eV at 11 of 16 sites, fell at two, by up to 0.7 eV (about half of r²SCAN's gap), and rose at three, by up to 0.5. In cells eight times as large, 20 forms with two electrons trapped beside one H were relaxed again too. Five of the nine whose filled level lay over r²SCAN's conduction edge or within 0.3 eV of it gave them to the band, but none of 11 deeper ones. With their electrons kept, their levels moved by 0.05 eV (root mean square; 3% of r²SCAN's gap).", "lab_check": "Nothing that this method gives for defects in this film has been checked against measurements. Against six measured amorphous oxides with Sn or Mg, HSE06's gaps were on average 31% too narrow, and HISS's and DD-PBE0's 12 and 15% off (root mean squares). What follows is of the same method in oxides of In, Ga and Zn alone. We found no measured thermodynamic level or formation energy of this defect in an amorphous film, so those and their trends with composition are unchecked. In crystalline ZnO, r²SCAN makes H on an O site a shallow donor, as is observed. Five of hydrogen's harmonic wavenumbers in crystalline ZnO and In₂O₃ were 5.3% from measured ones in r²SCAN (root mean square, with the stretches' anharmonicity taken out), which just misses our bar of 5%. This defect's two were 8% low and 5% high. HSE06's gap of amorphous InGaZnO₄ is 21% under measured ones, and DD-PBE0's and HISS's are 8 to 9% over.", "cell": {"atoms": "In36 Mg12 Zn24 O90", "side_Å": 12.73, "film's_density_g/cm³": 5.93}, "site": "cell 3, site 73 (In3Zn), an O that was chosen at random, apart from its cell's others", "that_O_in_the_perfect_film": {"its_metals_(and_how_many_O_each_has)": "Zn at 1.93 Å (4 O), In at 2.18 Å (6 O), In at 2.29 Å (6 O), In at 2.30 Å (6 O)", "Bader_charge_e": -1.29, "electron's_potential_energy_over_the_mean_at_O_eV": -0.39, "atoms_within_3.5_Å_xyz": "O 0.00 0.00 0.00; Zn -1.34 0.69 1.21; In -0.63 0.64 -1.99; In 0.00 -2.24 -0.50; In 2.20 0.50 -0.43; O 2.09 -1.69 -0.68; O -0.49 -1.59 -2.43; O 1.47 1.10 -2.34; O -0.44 2.69 -1.25; O -2.86 -0.71 0.94; Zn 0.50 2.97 0.80; O 0.71 -2.55 1.65; O -1.46 2.69 1.14; O 2.27 2.62 -0.09"}, "cell's_gap_eV": {"r²SCAN": 1.0, "HSE06": 2.03, "DD-PBE0": 2.86, "HISS": 2.89, "HSE06, relaxed": 2.09}, "calculated_static_permittivity_in_the_correction": 13.3, "charges": [{"charge": "+1", "starting_structures": "24", "hydrogen_is": "H on metal", "hydrogen": [{"nearest_O_Å": 2.871, "its_metals": "Zn at 1.66 Å (3 O), In at 2.32 Å (5 O)", "Bader_charge_e": -0.49}], "from_the_chosen_site_Å": 0.33, "film's_change": {"furthest_move": "O by 0.85 Å", "move_over_0.5_Å": "2 O and 1 Zn", "bonds_broken": "1 Zn–O", "bonds_made": "1 Mg–O and 1 Zn–O"}, "atoms_within_3.5_Å_xyz": "H 0.00 0.00 0.00; Zn -1.24 0.50 0.99; In -0.53 0.44 -2.21; In 2.49 0.33 -0.65; In 0.17 -2.71 -0.76; O -0.34 2.42 -1.51; O 2.15 -1.83 -0.81; O -2.70 -0.96 0.70; O -1.28 2.49 0.95; Zn 0.68 2.85 0.74; O -0.30 -1.69 -2.49; O 1.59 0.78 -2.50; O 0.80 -2.76 1.43; O 2.37 2.41 -0.30; Zn 2.00 0.34 2.72; O -1.97 0.65 2.76", "H's_wavenumbers_cm⁻¹": [1329, 679, 524], "formation_energy_eV": {"r²SCAN": 3.34, "HSE06": 3.27, "DD-PBE0": 3.64, "HISS": 3.86, "HSE06, relaxed": 3.3}, "of_which_the_images'_correction_in_r²SCAN_eV": 0.12, "to_add_for_a_free_energy_eV": {"for its O, against 0.2 bar of O₂": {"100 °C": -0.38}, "for its H, against 0.05 bar of H₂": {"100 °C": 0.27}, "note": "Those two gases can't be in equilibrium together. In H₂, water sets a far lower potential for O, which wasn't calculated."}}, {"charge": "0", "starting_structures": "4, of which 4 gave electrons to the conduction band", "no_form": "r²SCAN found none here, and the hybrids weren't tried."}, {"charge": "−1", "starting_structures": "82, of which 47 gave electrons to the conduction band, 5 trapped their charge elsewhere in the film and 2 went to another place or bonding", "hydrogen_is": "H on metal", "hydrogen": [{"nearest_O_Å": 2.666, "its_metals": "Zn at 1.65 Å (3 O), Zn at 1.69 Å (3 O)", "Bader_charge_e": -0.45}], "trapped_electrons": {"of_the_highest_filled_level": "In with 4 O has 22% (and gains 0.78 e), In with 5 O has 8% (and gains 0.24 e)", "closest_of_those_metals": "In–In at 3.07 Å, against 3.30 in the perfect film"}, "from_the_chosen_site_Å": 1.6, "film's_change": {"furthest_move": "Zn by 0.53 Å", "move_over_0.5_Å": "1 Zn and 1 O"}, "atoms_within_3.5_Å_xyz": "H 0.00 0.00 0.00; Zn 1.27 0.32 1.01; Zn -1.58 0.55 -0.25; O 0.41 -2.63 0.02; O 1.32 2.20 1.01; Zn 0.32 -2.09 1.95; Zn 0.28 2.88 -0.71; O -2.50 0.77 1.49; In 2.15 0.47 -2.09; O 3.01 0.32 -0.15; O -1.69 2.53 -0.38; O 1.64 -0.76 2.50; O -1.36 -1.28 2.58; O -3.09 -0.81 -0.62; In -0.35 -2.37 -2.26; O 1.76 -1.69 -2.29; In -0.89 0.46 -3.32", "H's_wavenumbers_cm⁻¹": [1605, 888, 463], "trapped_electrons'_Kohn–Sham_level_eV": {"r²SCAN": 0.1, "HSE06": -0.36, "DD-PBE0": -1.09, "HISS": -0.76, "HSE06, relaxed": -0.49}, "formation_energy_eV": {"r²SCAN": 4.66, "HSE06": 4.26, "DD-PBE0": 3.95, "HISS": 4.32, "HSE06, relaxed": 4.22}, "of_which_the_images'_correction_in_r²SCAN_eV": 0.1, "to_add_for_a_free_energy_eV": {"for its O, against 0.2 bar of O₂": {"100 °C": -0.38}, "for its H, against 0.05 bar of H₂": {"100 °C": 0.3}, "note": "Those two gases can't be in equilibrium together. In H₂, water sets a far lower potential for O, which wasn't calculated."}}], "level_(+1/−1)_from_the_conduction_edge_eV": {"r²SCAN": 0.66, "HSE06": 0.49, "DD-PBE0": 0.15, "HISS": 0.23, "HSE06, relaxed": 0.46}, "stable_charge_at_the_conduction_edge,_before_any_hop": {"r²SCAN": "+1", "HSE06": "+1", "DD-PBE0": "+1", "HISS": "+1", "HSE06, relaxed": "+1"}, "those_methods_agree_on_it": true, "formation_energy_of_this_site's_vacancy_with_no_H,_before_any_settling_elsewhere,_by_charge_eV": {"+2": {"r²SCAN": 4.24, "HSE06": 4.33, "DD-PBE0": 5.08, "HISS": 5.38, "HSE06, relaxed": 4.38}, "0": {"r²SCAN": 4.11, "HSE06": 3.86, "DD-PBE0": 3.92, "HISS": 4.34, "HSE06, relaxed": 3.86}}, "energy_of_filling_it_from_H₂,_for_each_H,_with_electrons_at_the_conduction_edge_eV": {"from charge 0 to +1": {"r²SCAN": -0.77, "HSE06": -0.59, "DD-PBE0": -0.27, "HISS": -0.48, "HSE06, relaxed": -0.56}, "from charge +2 to +1": {"r²SCAN": -0.9, "HSE06": -1.06, "DD-PBE0": -1.43, "HISS": -1.52, "HSE06, relaxed": -1.08}}, "notes": ["At charge −1, in r²SCAN, the highest filled level lies over the conduction edge or within 0.3 eV of it, so in a larger cell the band may take its electrons.", "At charge −1, a start whose charge was trapped further off, and so doesn't count as this defect's, lay 0.5 eV lower in the search."], "note_on_the_runs": "A run of rough relaxations has up to four, with the time of all and the steps of the longest.", "run_times": ["rough r²SCAN relaxations of a search, in our DFT code, 37 runs (162 atoms): 63 to 1,163 s each on 4 vCPUs (AMD EPYC, Intel Xeon).", "relaxations with a learned potential, and not DFT, 2 runs (162 atoms): 3 to 4 s each on one shared H100.", "r²SCAN relaxation and single point, in our DFT code, 4 runs (162 atoms): 155 to 668 s each on 8 vCPUs (AMD EPYC, Intel Xeon).", "single points in HSE06, DD-PBE0, HISS, with the search for lower states, in our DFT code, 2 runs (162 atoms): 53 to 65 s each on one H100.", "HSE06 relaxation and single point, in our DFT code, 2 runs (162 atoms): 25 to 30 s each on one H100.", "r²SCAN force constants by finite differences, in our DFT code, 3 runs (162 atoms): 146 to 665 s each on 8 vCPUs (AMD EPYC, Intel Xeon).", "the molecule O₂ in each method, in our DFT code (2 atoms): 48 s on one H200.", "the molecule H₂ in each method, in our DFT code (2 atoms): 104 s on one H200.", "single points in HSE06, DD-PBE0, HISS, with the search for lower states, in our DFT code (162 atoms): 712 s on 16 vCPUs (AMD EPYC).", "HSE06 relaxation and single point, in our DFT code (162 atoms): 355 s on 16 vCPUs (AMD EPYC).", "single points in r²SCAN, HSE06, DD-PBE0, HISS, with the search for lower states, in our DFT code (162 atoms): 4,771 s on 32 vCPUs (Intel Xeon).", "single points in HSE06, with the search for lower states, in our DFT code (162 atoms): 46 s on one H100."]}